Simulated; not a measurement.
{"formula": "MgRhAu2", "space_group": "I4/mmm", "property": "orbital make-up of the electronic states", "method": {"name": "r²SCAN, with Löwdin's projections of the states", "program": "our DFT code", "known_error": "In our tests on 61 crystals, our DFT code and VASP agreed within 0.05 eV on a centre and 1 point on a share nine times in ten, but another choice of orbitals often changes a share by 10 to 60% of itself, and typically moves a centre by 0.1 eV, or by 0.3 for an early metal's d and 0.7 for a metal's p."}, "notes": ["Our DFT code projects the states on free atoms' orbitals, made orthogonal by Löwdin's method, and our own script averages over energy, so counts and shares are approximate.", "A shell's centre is the mean energy of the middle 80% of its filled states, over all its element's atoms, and its marks are the means around their 10% and 90% points. Its count includes its share of the bonds, so a formally empty shell has one too.", "Energies are from the Fermi level, and states are counted down to −12 eV. A shell may have gaps between its marks, so its centre is a mean and needn't be a level. Weight in a distant band can pull a mark far out, and the centre too.", "Densities of states are of both spins, and are converged to about 5%, except beside narrow peaks and in dips. Those at the Fermi level are averaged over about 0.1 eV, so beside a steep edge they take in its tail.", "The rest of the states lies in shells that aren't named, such as most elements' outer s, or in no orbital, as between the atoms. Most metals' empty p shells aren't projected on, so their neighbours' counts and shares take in part of that weight.", "These states are calculated without spin–orbit coupling, which would split Au 5d."], "structure": {"cell": {"a": 4.101, "c": 7.75}, "sites": [["Mg", "2a", 0, 0, 0], ["Rh", "2b", 0, 0, 0.5], ["Au", "4d", 0, 0.5, 0.25]], "relaxed_in": "r²SCAN", "starting_structure": "a calculated one from the Alexandria database"}, "values": {"filled_shells": {"Rh 4d": {"electrons_per_atom": 8.7, "centre_eV": -1.63, "lower_mark_eV": -4.8, "upper_mark_eV": -0.4}, "Au 5d": {"electrons_per_atom": 9.8, "centre_eV": -4.7, "lower_mark_eV": -6.1, "upper_mark_eV": -2.5}}, "states_at_the_fermi_level_per_eV_per_atom": 0.71, "mean_states_per_eV_per_atom_in_ranges_from_the_fermi_level": {"−1.5 to 0 eV": 1.2, "−0.3 to 0 eV": 0.72, "0 to 0.3 eV": 0.52, "0 to 1.5 eV": 0.36}, "shares_at_the_fermi_level_percent": {"Rh 4d": 57, "Au 5d": 13, "the rest": 30}, "states_at_the_fermi_level_per_eV_per_atom_of_its_element": {"Rh 4d": 1.61, "Au 5d": 0.18}}, "ground_state": {"method": "r²SCAN", "program": "our DFT code", "energy_above_hull_meV_per_atom": 101, "magnetic_order": "none"}, "notes_on_the_results": {"notes": ["Within 1.5 eV of the Fermi level the density of states, per eV and atom and averaged over about 0.1 eV, is highest (2.18) at −0.95 eV. It stays above half of that from −1.48 to −0.78 eV. Within 1.5 eV of the Fermi level it is lowest (0.29) at the upper end of that range."]}, "run_times": {"this_property": ["Our DFT code, r²SCAN single point with density of states (4 atoms, 10×10×10 k-mesh, 18×18×18 k-mesh for the density of states): 38 s on 4 vCPUs (Intel Xeon)."]}}